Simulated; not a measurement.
{"material": "amorphous Hf₈₇Ta₁₃ oxide", "nominal_atomic_percent": {"Hf": 28.38, "O": 67.37, "Ta": 4.24}, "how_its_cells_were_made": "The learned potential PET-MAD-S 1.6 cooled 6 melts of about 98 atoms (starting temperature 4300 to 4500 K) at 94 to 99 K/ps, with its pressure corrected to DFT's, to 45% of their starting temperature, and then to 300 K in a few ps. VASP, in r²SCAN+rVV10 without spin, then relaxed each glass's atoms and volume at 0 K. Springs kept the hot anions from pairing. So fast a quench leaves more disorder than a real glass has, and the composition may really crystallise or unmix.", "cell": "Number 3 of 6. One cell's values scatter about the glass's.", "atoms_in_the_cell": {"Hf": 28, "O": 66, "Ta": 4}, "structure": {"method": "A learned potential's quench, last relaxed in r²SCAN+rVV10 by our DFT code.", "cubic_cell_side_angstrom": 10.781, "positions_angstrom": {"Hf": [[8.07, 10.24, 8.8], [4.4, 8.18, 5.58], [6.29, 0.8, 1.28], [5.64, 1.54, 8.65], [2.54, 3.73, 8.52], [0.55, 9.1, 6.81], [8.43, 4.36, 8.76], [2.05, 5.74, 5.92], [3.3, 0.36, 3.13], [3.33, 9.15, 8.68], [0.42, 10.17, 9.73], [4.95, 2.71, 4.75], [8.88, 9.45, 1.15], [3.17, 0.95, 10.6], [8.74, 2.17, 2.81], [0.77, 2.51, 1.17], [10.66, 10.68, 4.17], [2.92, 0.84, 6.63], [8.38, 1.66, 6.01], [1.55, 8.18, 1.73], [0.1, 3.26, 6.2], [7.57, 7.05, 7.22], [5.94, 3.83, 0.33], [0.37, 6.24, 9.18], [7.78, 4.83, 4.82], [9.86, 7.47, 4.29], [10.2, 5.46, 1.6], [2.74, 5.19, 0.56]], "O": [[3.19, 6.86, 4.71], [3.14, 7.46, 7.23], [10.49, 1.34, 5.73], [8.58, 0.69, 4.3], [6.75, 9.5, 1.77], [4.04, 9.81, 6.72], [4.4, 9.5, 3.87], [10.7, 1.39, 2.72], [1.8, 10.45, 8.0], [0.86, 8.19, 8.71], [9.7, 3.44, 1.58], [6.82, 0.51, 10.08], [1.54, 10.28, 5.48], [0.55, 7.21, 5.84], [0.97, 6.54, 0.37], [3.57, 4.31, 4.54], [5.37, 7.27, 3.64], [9.62, 9.13, 3.03], [3.6, 4.85, 7.19], [7.72, 4.91, 6.88], [4.99, 2.04, 0.06], [1.22, 4.38, 1.73], [8.17, 6.88, 5.3], [6.49, 6.33, 8.93], [2.85, 6.25, 2.31], [2.28, 3.36, 10.53], [0.85, 4.87, 7.61], [1.03, 1.23, 10.35], [1.78, 2.53, 7.04], [8.29, 0.57, 1.73], [9.37, 10.69, 10.37], [0.08, 9.03, 0.63], [5.53, 6.89, 6.69], [5.19, 1.46, 3.22], [3.52, 1.96, 8.73], [1.62, 9.86, 2.91], [7.61, 4.98, 0.02], [8.9, 7.1, 1.01], [6.75, 3.21, 9.17], [7.01, 2.74, 1.71], [3.54, 8.26, 1.32], [5.94, 7.08, 1.1], [4.53, 4.74, 9.76], [9.1, 6.47, 8.53], [2.39, 9.81, 10.42], [4.8, 1.8, 6.61], [4.45, 10.57, 1.42], [0.39, 6.95, 2.85], [4.51, 4.57, 1.64], [2.53, 1.58, 1.72], [6.0, 4.66, 3.91], [9.2, 3.32, 4.73], [7.28, 0.88, 7.53], [4.52, 10.62, 9.23], [0.89, 4.55, 4.96], [7.35, 8.93, 7.5], [9.06, 5.62, 3.34], [7.76, 8.68, 10.18], [4.34, 7.66, 9.55], [9.96, 10.1, 7.99], [10.13, 4.7, 10.05], [3.09, 1.54, 4.72], [9.88, 9.23, 5.45], [9.33, 2.98, 7.56], [6.9, 2.79, 5.29], [2.44, 5.76, 9.32]], "Ta": [[7.33, 6.91, 10.71], [4.3, 5.6, 3.37], [4.5, 6.22, 8.4], [5.1, 8.64, 2.2]]}}, "density": {"method": "The volume that VASP's r²SCAN+rVV10 gave after the learned potential's quench.", "known_error": "It was 4% from the measured density (root mean square) in 45 oxide glasses and dense films.", "g_per_cm3": 8.98}, "thermal_conductivity": {"method": "Calculated by the harmonic theory of Allen and Feldman, in r²SCAN+rVV10 without spin, by our plane-wave PAW DFT code. That relaxed the cell's atoms again at its volume, to 0.003 eV/Å, and found its force constants by perturbation theory, at 500 eV and Γ. They were interpolated to 4×4×4 wavevectors, with the long-ranged forces of the Born charges. A mode's diffusivity sums its couplings to the others by the heat flux, and we gave that sum's delta function a Gaussian's standard deviation of 1.2 meV, which is four spacings of the lower half of the modes. The modes have Bose–Einstein statistics, and the structure is frozen at every temperature. Anharmonicity, the long free paths of sound waves, any electrons' heat and a film's interfaces are left out.", "known_error": "It usually reads low, and it failed its check on films. For about 55 bulk oxide glasses at room temperature, it gave a median 0.8 of the measured value, and 0.65 to 1.1 for eight in ten. About a quarter of those were measured as diffusivities, which we multiplied by our own heat capacities. For 19 oxide and nitride films the median was 0.8 too, but that range was 0.5 to 1.6, and it predicted the changes between one laboratory's films no better than assuming none. In–Zn and In–Ga–Zn oxides read 0.45 to 0.75, and no oxide of Hf or Zr could be checked. Other temperatures are nearly unchecked, and the cold values can be much lower still, as Si₃N₄'s was at 100 K.", "at_300_k_w_per_m_k": 0.827, "along_x_y_and_z_at_300_k_w_per_m_k": [0.81, 0.838, 0.834], "by_temperature_w_per_m_k": {"100 K": 0.398, "150 K": 0.552, "200 K": 0.673, "250 K": 0.763, "300 K": 0.827, "400 K": 0.909, "500 K": 0.954, "600 K": 0.982}}, "dielectric_response": {"method": "Perturbation theory in r²SCAN+rVV10 by our DFT code, on a shifted 2×2×2 mesh, with the ions' part from the harmonic modes at Γ. One soft mode can dominate that part in a cell.", "known_error": "These weren't themselves checked against measurements. In 356 oxide cells both constants were a median 2% above those of a method in VASP, whose static constant erred by about 25% against measured oxides. That one was 1.6 to 1.8 times too high for five of nine films with much La or Zr, and only 0.4 to 0.6 of the four highest measured constants, those of Nb₂O₅, SrTa₂O₆, LaLuO₃ and a bismuth borate.", "electronic_dielectric_constant": 4.29, "static_dielectric_constant": 17.4, "mean_born_charges_e": {"Hf": 4.97, "O": -2.45, "Ta": 5.65}}, "run_times": ["r²SCAN+rVV10 relaxation, perturbation theory with a field and Allen–Feldman sums in our DFT code (98 atoms): 773 s on 16 vCPUs (AMD EPYC)."]}